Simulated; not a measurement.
{"material": "amorphous Zr₆₃Si₂₂Hf₁₅ oxynitride with 11% N", "family": "amorphous high-κ oxides", "design": {"base": "Zr", "second": "Si", "second_percent": 22, "third": "Hf", "third_percent": 15, "fourth": null, "fourth_percent": 0, "nitrogen": 11}, "nominal_atomic_percent": {"Hf": 5.18, "N": 7.2, "O": 58.27, "Si": 7.6, "Zr": 21.76}, "method": "One cell of this glass, which learned potentials quenched from the melt and DFT then relaxed. One cell's values scatter about the glass's. Springs kept the hot anions from pairing. So fast a quench leaves more disorder than a real glass has, and the composition may really crystallise or unmix. VASP then calculated the cells in r²SCAN+rVV10 at one k-point, without spin. A cell counts as relaxed if no force is over 0.15 eV/Å. A learned potential proposes how the ions follow a strain or a field, and directions in which it slides are pinned. That can leave one cell's modulus a fifth too high. The moduli are Voigt's averages, an upper bound. Neighbours are counted within 1.32 times the cation's usual distance to its three nearest anions, and their means are over the cations. The mean bond length averages each kind of bond's median. The formation energy is from the elements' crystals and molecules, whose runs had their own cutoff and k-meshes, with no correction. The electrons' responses are plain r²SCAN's. The spectrum is of independent electrons on a finer mesh, with the empty bands raised by HSE06's shift. Tauc's line is fitted where α is 30,000 to 200,000 per cm, and no gap is given where it ends well below the cells' lowest transitions. The index is at 633 nm, from ε∞ in a finite field, with that spectrum's dispersion.", "check_against_measurements": {"summary": "Against measurements on dense films and bulk glasses of oxides and oxynitrides, this method's mean error, and its root-mean-square error in a change, were: density 1% low and 5% (45 cases); Young's modulus 18% low and 21% (29 cases); index 1% high and 3% (34 cases); dielectric constant κ 3% low and 37% (76 cases); Tauc gap 13% low and 23% (31 cases, and 1 with no value). Over amorphous materials of all sorts, they were 1% high and 2% for 50 bond lengths, and 1% high and 13% for 53 coordination numbers. No formation energy or thermal conductivity was compared.", "properties": {"density": {"bar": "met", "least_change_taken_as_resolved": "12%"}, "Young's modulus": {"bar": "missed, with an error in a change of 21% (23% among films), against a bar of 11% and 64% for predicting no change", "least_change_taken_as_resolved": "26%"}, "refractive index": {"bar": "missed, with an error in a change of 4.1% among films, against a bar of 3.5% and 19% for predicting no change", "least_change_taken_as_resolved": "7%"}, "dielectric constant κ": {"bar": "missed, with an error in a change of 37% (45% among films), against a bar of 15% and 90% for predicting no change", "least_change_taken_as_resolved": "57%"}, "Tauc gap": {"bar": "missed, with an error in a change of 23%, against a bar of 9% and 39% for predicting no change", "least_change_taken_as_resolved": "26%"}, "mean bond length": {"bar": "missed, with an error in a change of 2.7% among films, against a bar of 2% and 22% for predicting no change", "least_change_taken_as_resolved": "4%"}, "mean coordination number": {"bar": "missed, with an error in a change of 13% (15% among films), against a bar of 10% and 69% for predicting no change", "least_change_taken_as_resolved": "17%"}}}, "known_limit": "In the comparison with measurements, five of nine films with much La or Zr had a calculated κ of 1.6 to 1.8 times the measured one, though two of LaLuO₃ had a third too little. So a rise in κ that comes from adding either may not be real.", "atoms_in_the_cell": {"Hf": 5, "N": 8, "O": 58, "Si": 8, "Zr": 22}, "density_g_per_cm3": 5.361, "youngs_modulus_gpa": 125.555, "mean_coordination": 5.771, "mean_bond_length_angstrom": 2.062, "formation_energy_ev_per_atom": -3.223, "bulk_modulus_gpa": 94.898, "shear_modulus_gpa": 49.065, "failures": [], "structure_from_the_learned_potential": {"cubic_cell_side_angstrom": 10.897, "positions_angstrom": {"Hf": [[3.551, 2.979, 3.239], [0.001, 4.238, 2.446], [2.049, 5.041, 6.195], [2.69, 7.203, 8.489], [10.086, 3.306, 5.806]], "N": [[6.514, 8.426, 6.27], [4.375, 4.95, 2.39], [1.137, 6.939, 6.731], [7.736, 2.6, 5.57], [9.294, 5.157, 6.332], [5.999, 7.182, 3.905], [5.678, 9.975, 2.226], [0.597, 8.334, 4.054]], "O": [[5.264, 3.296, 4.502], [1.431, 8.026, 1.206], [2.947, 7.69, 3.187], [9.772, 3.049, 3.782], [0.368, 3.324, 9.704], [1.67, 2.848, 2.523], [3.201, 10.767, 9.283], [4.844, 3.992, 10.489], [7.53, 2.728, 0.847], [3.082, 4.23, 4.741], [4.654, 2.228, 1.581], [1.58, 10.338, 5.538], [7.097, 4.468, 3.292], [1.202, 8.388, 9.32], [8.49, 0.084, 4.514], [0.017, 10.521, 0.518], [1.027, 3.413, 7.057], [6.95, 1.852, 3.121], [9.944, 8.685, 6.287], [2.167, 1.102, 0.2], [2.55, 6.356, 10.388], [5.547, 0.968, 10.34], [3.111, 5.273, 7.928], [0.529, 4.78, 4.751], [8.379, 7.205, 4.693], [10.401, 1.109, 6.04], [3.535, 6.546, 5.571], [6.846, 9.258, 10.629], [2.07, 10.155, 2.515], [4.663, 7.252, 8.748], [3.599, 0.566, 6.768], [8.245, 4.298, 9.482], [9.782, 5.905, 3.109], [3.055, 8.943, 7.363], [7.883, 0.238, 7.089], [8.434, 8.062, 8.896], [7.206, 5.705, 0.829], [6.045, 0.286, 5.175], [9.251, 2.801, 7.752], [0.807, 1.114, 8.492], [5.392, 10.023, 8.194], [10.192, 9.914, 8.934], [8.284, 0.068, 1.389], [10.369, 6.226, 9.209], [2.876, 2.758, 8.85], [10.604, 0.265, 3.204], [9.971, 4.952, 0.653], [1.451, 5.473, 1.726], [3.093, 1.292, 4.21], [10.306, 2.338, 1.406], [7.584, 8.17, 1.842], [8.981, 1.051, 9.905], [5.774, 3.717, 7.73], [3.825, 9.674, 4.844], [9.703, 7.803, 0.267], [6.504, 5.561, 5.913], [4.989, 7.626, 0.919], [6.862, 6.09, 8.64]], "Si": [[6.175, 8.721, 1.169], [6.9, 7.079, 5.4], [6.833, 3.085, 4.207], [3.031, 0.164, 5.313], [1.626, 8.611, 2.7], [7.488, 0.833, 5.64], [3.872, 10.302, 7.882], [1.295, 2.71, 8.543]], "Zr": [[4.872, 5.45, 4.427], [0.506, 6.508, 0.166], [7.836, 6.453, 2.758], [1.217, 10.481, 9.81], [8.976, 1.398, 2.787], [8.994, 9.703, 10.795], [7.708, 4.257, 7.386], [9.393, 2.951, 10.457], [9.556, 0.824, 7.935], [8.439, 6.225, 10.073], [6.402, 8.338, 8.275], [3.366, 6.538, 1.48], [10.283, 6.55, 5.096], [10.393, 7.97, 8.117], [5.728, 9.427, 4.279], [4.974, 5.068, 8.785], [6.304, 0.794, 1.249], [3.879, 1.92, 10.363], [2.329, 8.188, 5.371], [6.063, 4.082, 1.232], [10.466, 10.191, 5.003], [1.132, 0.903, 1.907]]}}, "structure_relaxed_by_dft": {"cubic_cell_side_angstrom": 10.886, "positions_angstrom": {"Hf": [[3.54, 2.986, 3.232], [10.885, 4.223, 2.435], [2.047, 5.034, 6.197], [2.69, 7.202, 8.47], [10.099, 3.283, 5.799]], "N": [[6.505, 8.422, 6.258], [4.384, 4.934, 2.379], [1.141, 6.935, 6.729], [7.72, 2.598, 5.577], [9.272, 5.145, 6.316], [5.998, 7.177, 3.89], [5.666, 9.961, 2.228], [0.595, 8.336, 4.042]], "O": [[5.249, 3.296, 4.498], [1.453, 8.001, 1.195], [2.947, 7.668, 3.189], [9.758, 3.043, 3.776], [0.377, 3.345, 9.702], [1.66, 2.859, 2.529], [3.207, 10.766, 9.282], [4.861, 3.98, 10.479], [7.563, 2.706, 0.876], [3.069, 4.25, 4.714], [4.66, 2.22, 1.593], [1.551, 10.332, 5.55], [7.095, 4.459, 3.287], [1.209, 8.37, 9.312], [8.47, 0.082, 4.505], [0.031, 10.496, 0.529], [1.029, 3.407, 7.056], [6.939, 1.841, 3.13], [9.925, 8.658, 6.277], [2.156, 1.113, 0.204], [2.551, 6.337, 10.369], [5.561, 0.986, 10.326], [3.099, 5.262, 7.923], [0.521, 4.757, 4.767], [8.372, 7.206, 4.68], [10.383, 1.116, 6.026], [3.535, 6.545, 5.596], [6.829, 9.277, 10.618], [2.09, 10.134, 2.501], [4.662, 7.249, 8.725], [3.586, 0.587, 6.759], [8.218, 4.285, 9.479], [9.775, 5.893, 3.106], [3.053, 8.95, 7.358], [7.886, 0.226, 7.084], [8.43, 8.077, 8.907], [7.2, 5.687, 0.829], [6.021, 0.295, 5.178], [9.239, 2.794, 7.75], [0.809, 1.12, 8.49], [5.397, 10.028, 8.172], [10.203, 9.908, 8.924], [8.281, 0.05, 1.396], [10.349, 6.211, 9.192], [2.886, 2.764, 8.847], [10.59, 0.255, 3.194], [9.946, 4.931, 0.651], [1.443, 5.461, 1.726], [3.043, 1.29, 4.188], [10.309, 2.33, 1.403], [7.574, 8.154, 1.812], [8.988, 1.044, 9.904], [5.755, 3.728, 7.715], [3.808, 9.676, 4.836], [9.707, 7.786, 0.272], [6.491, 5.56, 5.899], [4.976, 7.618, 0.89], [6.866, 6.095, 8.618]], "Si": [[6.155, 8.714, 1.16], [6.89, 7.079, 5.385], [6.824, 3.082, 4.21], [3.001, 0.172, 5.31], [1.628, 8.595, 2.689], [7.472, 0.834, 5.641], [3.873, 10.311, 7.871], [1.303, 2.712, 8.545]], "Zr": [[4.859, 5.447, 4.433], [0.5, 6.488, 0.158], [7.83, 6.447, 2.752], [1.229, 10.464, 9.809], [8.967, 1.403, 2.773], [8.989, 9.693, 10.786], [7.698, 4.247, 7.384], [9.39, 2.95, 10.452], [9.554, 0.818, 7.931], [8.425, 6.216, 10.064], [6.401, 8.342, 8.265], [3.356, 6.526, 1.462], [10.259, 6.527, 5.087], [10.388, 7.965, 8.106], [5.713, 9.427, 4.28], [4.959, 5.074, 8.781], [6.304, 0.788, 1.244], [3.877, 1.924, 10.36], [2.324, 8.181, 5.364], [6.067, 4.067, 1.235], [10.436, 10.166, 4.98], [1.15, 0.902, 1.924]]}}, "run_times": ["melt and quench on the learned potential PET-MAD-S 1.6 (with VASP's single points, to correct its pressure), 6 runs (96 to 104 atoms): 5,183 to 6,110 s each on 4 vCPUs (Intel Xeon).", "r²SCAN+rVV10 relaxation in VASP, 6 runs (96 to 104 atoms): 220 to 741 s each on 16 vCPUs (AMD EPYC, Intel Xeon).", "r²SCAN response to a field in VASP, 4 runs (96 to 104 atoms): 852 to 3,499 s each on 16 vCPUs (AMD EPYC, Intel Xeon).", "r²SCAN+rVV10 force constants in VASP, 4 runs (96 to 104 atoms): 635 to 858 s each on 16 vCPUs (AMD EPYC).", "r²SCAN+rVV10 elastic constants in VASP, 6 runs (96 to 104 atoms): 802 to 991 s each on 16 vCPUs (AMD EPYC, Intel Xeon).", "HSE06 levels in VASP, 4 runs (96 to 104 atoms): 225 to 279 s each on 16 vCPUs (AMD EPYC, Intel Xeon).", "r²SCAN optical spectrum in VASP, 4 runs (96 to 104 atoms): 644 to 1,209 s each on 16 vCPUs (AMD EPYC, Intel Xeon)."]}